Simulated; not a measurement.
{"formula": "Ti5MnGa2", "space_group": "I4/mmm", "property": "relaxed structure and formation energy", "method": {"name": "r²SCAN", "program": "dft", "known_error": "On magnetic metals in our tests, it missed measured formation enthalpies by 0.08 eV per atom and volumes by 2% on average. Its competing phases and elements may have used any of our builds. Put on one zero, their energies agreed within 0.13 meV per atom in nine of ten, but about one magnetic run in fifty ended in another state."}, "notes": ["A learned potential took the relaxation's first steps, and DFT finished it. No distortion of lower symmetry was looked for, except any that an order of spins or orbitals brings, so the crystal may be unstable against one.", "The hull is built from a list of measured and predicted phases of these elements, in the same method. Most of those were relaxed by a learned potential and then loosely by DFT, which in a few left the potential's cell as it was.", "In our tests the cohesive energies of 22 transition metals missed by 0.4 eV per atom on average, and a compound carries its elements' errors in proportion.", "The states at the Fermi level are averaged over about 0.1 eV.", "A label such as Ti1 counts that element's sites, in the structure's order.", "The formation energy is relative to ω-Ti (lower in r²SCAN than its usual form), antiferromagnetic δ-Mn (lower in r²SCAN than its usual form) and α-Ga.", "Our list of phases has no other structure of this formula, so none was compared.", "r²SCAN can give a metal moments that are too large, or that the real one lacks, and can choose the wrong order."], "structure": {"cell": {"a": 4.525, "c": 12.116}, "sites": [["Ti", "2a", 0, 0, 0], ["Ti", "8g", 0, 0.5, 0.1216], ["Mn", "2b", 0, 0, 0.5], ["Ga", "4e", 0, 0, 0.2486]], "relaxed_in": "r²SCAN", "before_relaxation": {"source": "a calculated one from the Alexandria database", "space_group": "I4/mmm", "cell": {"a": 4.542, "c": 11.931}, "sites": [["Ti", "2a", 0, 0, 0], ["Ti", "8g", 0, 0.5, 0.1182], ["Mn", "2b", 0, 0, 0.5], ["Ga", "4e", 0, 0, 0.2507]]}}, "values": {"formation_energy_eV_per_atom": -0.283, "energy_above_hull_meV_per_atom": 93, "cohesive_energy_eV_per_atom": 4.32, "band_gap_eV": 0.0, "states_at_fermi_level_per_eV_per_atom": 0.49, "unenhanced_sommerfeld_coefficient_mJ_per_K2_per_mol_of_atoms": 1.14, "density_g_per_cm3": 5.8, "volume_Å3_per_atom": 15.51, "magnetic_order": "ferrimagnetic", "kind_of_order_is_decided_in_this_method": true, "net_moment_μB_per_formula_unit": 2.07, "dimensions_of_bonding": 3, "is_polar": false, "nearest_neighbours_Å": {"Ti–Mn": 2.7, "Ti–Ti": 2.7, "Ti–Ga": 2.74}, "neighbours": {"Ti1": "8 Ti at 2.70 Å, 2 Ga at 3.01 Å and 4 Mn at 3.20 Å", "Ti2": "8 Ti at 2.70 to 3.20 Å, 2 Mn at 2.70 Å and 4 Ga (2 at 2.74 and 2 at 2.76 Å)", "Mn": "12 Ti (8 at 2.70 and 4 at 3.20 Å) and 2 Ga at 3.05 Å", "Ga": "9 Ti (4 at 2.74, 4 at 2.76 and 1 at 3.01 Å), 1 Mn at 3.05 Å and 4 Ga at 3.20 Å"}, "lowest_mixture_of_other_formulas": [{"formula": "Ti2Ga", "space_group": "P6_3/mmc", "share_of_atoms": 0.75, "formation_energy_eV_per_atom": -0.46, "structure_is_from": "the Materials Project"}, {"formula": "TiMn", "space_group": "Pm-3m", "share_of_atoms": 0.25, "formation_energy_eV_per_atom": -0.124, "structure_is_by_analogy": true}], "energy_above_that_mixture_meV_per_atom": 93}, "run_times": {"relaxation_and_ground_state": ["The learned potential PET-OMat, first guess at the structure, which DFT may not use (8 atoms): 9 s on 4 vCPUs (AMD EPYC).", "r²SCAN single point (8 atoms, 75 k-points, spin-polarised): 2.5 min on 4 vCPUs (Intel Xeon).", "r²SCAN relaxation, 5 runs (spin-polarised): from 19 s (8 atoms, 256 k-points, 7 steps) to 32 s (8 atoms, 288 k-points, 7 steps) on 16 vCPUs, summing to 2.2 min.", "r²SCAN relaxation (8 atoms, 288 k-points, 5 steps): 24 s on 4 vCPUs (Intel Xeon).", "r²SCAN single point, 16 runs: from 12 s (8 atoms, 243 k-points, light settings) to 70 s (16 atoms, 128 k-points, spin-polarised, light settings) on 4 vCPUs (Intel Xeon), summing to 9.0 min.", "r²SCAN single point, 7 runs (spin-polarised): from 8 s (16 atoms, 128 k-points, light settings) to 24 s (16 atoms, 400 k-points) on 16 vCPUs, summing to 1.8 min.", "r²SCAN relaxation, with its SCF unconverged (8 atoms, 256 k-points, spin-polarised, 1 step): 50 s on 16 vCPUs (AMD EPYC).", "r²SCAN relaxation (8 atoms, 256 k-points, spin-polarised, 9 steps): 5.2 min on 16 vCPUs (AMD EPYC).", "r²SCAN single point with band energies (8 atoms, 800 k-points, bands at 172 k-points, spin-polarised): 16 s on 16 vCPUs (Intel Xeon).", "Together these used 3.6 vCPU-hours."]}}